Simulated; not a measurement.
{"subject": "Diffusion of one Pt adatom on two layers of pseudomorphic Cu on Pt(111)", "series": ["Adatoms on two layers of pseudomorphic Cu on Pt(111), in which the adatom changes", "Pt adatoms on Pt(111), with a pseudomorphic cap beneath them, in which the cap changes"], "substrate": "The cell has Cu₃₂Pt₄₈ and one adatom, in 11.08 × 11.08 Å at 60°, and is 24.6 Å high. It was cut from the fcc crystal (a = 3.918 Å in PBEsol), with close-packed rows along x, and its lowest 32 atoms are held. The added element's arrangement is a chosen model, begun on the sites that continue the metal's own stacking, and wasn't compared with others, such as mixed, clustered or misfitted ones. The clean slab was relaxed in each semilocal method, also from one random shake, which found nothing lower by over 0.02 eV. No other reconstruction was tried, whatever the real face does.", "method": {"PBEsol": "Plane-wave PAW in the DFT code, with a cutoff of 420 eV (the middle of a smooth one), 3 × 3 k-points centred on Γ, Gaussian smearing of 0.15 eV extrapolated to zero, and a dipole correction. Sites and saddles were run without spin, unless a test of each found a lower magnetic state. Each site and saddle is converged to 0.03 eV/Å on DFT's own forces, and each saddle's DFT curvature along its path is negative or nearly zero, unless a doubt says otherwise. Forces had an SCF tolerance of 1e-6 eV an atom, which is looser than the default. Each energy had the default, and the program's search for lower electronic states. In a magnetic slab that search keeps the order of the slab's moments.", "r²SCAN+rVV10": "Converged in the same way at its own lattice constant (+0.2%), with a cutoff of 570 eV. Its points began at PBEsol's, and it had no search of its own for other sites or paths.", "RPBE": "Converged in the same way at its own lattice constant (+1.9%), with a cutoff of 420 eV. Its points began at PBEsol's, and it had no search of its own for other sites or paths.", "search": "The learned potential PET-MAD-S v1.6.0, corrected to this case's 39 PBEsol points, proposed the structures. From 6 unlike places it found 2 sites and traced 2 paths between sites. Exchange with the surface's atoms isn't covered. Every energy here is DFT's, but which sites a saddle joins, and the stability of each point in other directions, rest on that corrected potential.", "left_out": "The energies have no zero-point or thermal part, and no spin–orbit coupling. The cell is neutral, and the surface has no defects but those named."}, "known_errors": ["No measurement on a strained, capped, alloyed or partly covered metal was compared. Against 87 measured barriers on flat faces, mostly of metals, r²SCAN+rVV10's median error is 26% (0.08 eV), more often too high than too low, which misses our mark of 20%. Between cases that share an adatom or a substrate and differ by over 0.1 eV, it has the right order in 169 of 186 pairs, with a mean error of 47% of the mean difference. The measurements have errors too, and those of different laboratories sometimes differ severalfold. On the 67 that all three have, the median errors are 25% in r²SCAN+rVV10, 26% in PBEsol and 19% in RPBE.", "Against 26 measured adsorption energies of metal atoms, nearly all on metals, r²SCAN+rVV10's median error is 26% (0.53 eV; always guessing the measured median gives 15%), and it binds too strongly in 21. That misses our mark of 10%.", "A harder search from other starts, begun on another potential, was made for 24 random cases of this sort. It changed none of 31 barriers by over 0.03 eV, and 2 more had a value in only one of the searches. Rearranged structures are only met by chance, and it met one over 0.1 eV below the usual search's lowest in 1 of those cases. In one its lowest site was 1.6 eV (20%) higher.", "In 15 random cases on flat metals, two more layers with a finer k-mesh and more vacuum changed barriers by a mean of 0.01 eV (2% of their mean size) and at most 0.03 eV, and adsorption energies by a mean of 0.04 eV (1% or less of their mean size) and at most 0.14 eV. In 1 case the larger cell gave no barrier. In one more the two cells' lowest sites were unlike structures, 2.8 eV apart.", "In 11 random cases on flat metals, a wider cell changed barriers by a mean of 0.01 eV (3% of their mean size) and at most 0.07 eV, and adsorption energies by a mean of 0.04 eV (1% of their mean size) and at most 0.11 eV. In one more the two cells' lowest sites were unlike structures, 1.1 eV apart."], "meanings": "An adsorption energy is from the clean slab and the free atom, and is negative where the atom binds. A barrier for hopping is the highest saddle on the lowest route that was found from the adatom's lowest site to a copy of it, less that site's energy. A structure counts as rearranged, and not as a site, if an atom of the slab has left its place, or if the adatom lies over 2 Å below where it would touch the slab from above (by covalent radii).", "doubts": ["Some of these results are doubtful; see the notes after them."], "energies_eV": {"adsorption energy": {"PBEsol": -5.882, "r²SCAN+rVV10": -5.726, "RPBE": -4.345}, "adsorption energy in the rearranged structure": {"PBEsol": -6.278}}, "not_found": ["PBEsol has no barrier for hopping in the easiest direction, as the paths that were tried lead down into a rearranged structure."], "agreement_between_methods": ["The adsorption energy spans 1.537 eV among these 3 methods, or 29% of their mean size.", "They agree on the sign of each energy that more than one of them gives."], "sites_and_saddles_in_PBEsol": {"lowest site": {"nearest_neighbours_A": "1 Cu at 2.35, 2 Cu at 2.40, 1 Cu at 2.49, 2 Cu at 2.77", "height_over_the_clean_slab's_outermost_atom_A": 0.71, "most_displaced_atom_of_the_slab": "Cu, by 0.94 Å, with its neighbours 1 Cu at 2.33, 1 Cu at 2.34, 1 Pt at 2.35, 2 Cu at 2.40, 2 Cu at 2.66 Å", "adatom's_Bader_charge_e": -0.57, "adatom's_Hirshfeld_moment_muB": 0.0, "change_in_the_work_function_eV": 0.19, "atoms_around_the_adatom_A": "Pt 0.00 0.00 0.00; Cu -1.95 1.13 -0.68; Cu 0.27 -2.29 -0.67; Cu 2.11 0.91 -0.67; Cu 0.33 -0.19 -2.46; Cu 0.21 2.69 -0.64; Cu -2.22 -1.52 -0.64; Cu 2.97 -1.72 -0.69; Cu -2.61 -0.16 -2.60; Cu -1.17 2.34 -2.60; Cu -1.18 -2.60 -2.58; Cu 1.67 2.32 -2.58; Cu 3.06 -0.17 -2.60; Cu 1.68 -2.57 -2.60"}, "other site 1": {"energy_over_the_lowest_site_eV": 0.034, "nearest_neighbours_A": "3 Cu at 2.37, 3 Cu at 2.59", "height_over_the_clean_slab's_outermost_atom_A": 0.33, "most_displaced_atom_of_the_slab": "Cu, by 0.96 Å, with its neighbours 1 Cu at 2.33, 1 Cu at 2.34, 1 Pt at 2.37, 1 Cu at 2.45, 1 Cu at 2.54, 1 Cu at 2.56 Å", "adatom's_Bader_charge_e": -0.58, "adatom's_Hirshfeld_moment_muB": 0.0, "change_in_the_work_function_eV": 0.21, "atoms_around_the_adatom_A": "Pt 0.00 0.00 0.00; Cu 0.72 2.24 -0.33; Cu 1.58 -1.74 -0.33; Cu -2.29 -0.51 -0.33; Cu -1.22 1.07 -2.02; Cu 1.54 0.52 -2.02; Cu -0.32 -1.59 -2.02; Cu -2.89 1.87 -0.26; Cu 3.07 1.56 -0.26; Cu -0.17 -3.45 -0.26; Cu 0.10 3.39 -2.26; Cu -2.99 -1.62 -2.26; Cu 2.89 -1.78 -2.26; Cu -1.21 3.93 -0.32; Cu -2.79 -3.02 -0.32; Cu 4.01 -0.92 -0.32; Pt 0.00 0.00 -4.15"}, "rearranged structure": {"energy_over_the_lowest_site_eV": -0.396, "nearest_neighbours_A": "2 Cu at 2.54, 1 Cu at 2.55, 1 Cu at 2.56, 1 Cu at 2.59, 1 Cu at 2.68, 1 Cu at 2.69, 1 Cu at 2.73, 1 Cu at 2.76", "height_over_the_clean_slab's_outermost_atom_A": 0.06, "most_displaced_atom_of_the_slab": "Cu, by 2.52 Å, with its neighbours 1 Cu at 2.34, 1 Cu at 2.42, 1 Cu at 2.44, 1 Cu at 2.50, 1 Pt at 2.55, 1 Cu at 2.61, 2 Cu at 2.73 Å", "adatom's_Bader_charge_e": -0.62, "adatom's_Hirshfeld_moment_muB": 0.0, "change_in_the_work_function_eV": 0.14, "atoms_around_the_adatom_A": "Pt 0.00 0.00 0.00; Cu -1.42 -0.79 -1.95; Cu 1.43 -0.74 -1.97; Cu -1.41 2.13 -0.01; Cu 0.00 1.66 -1.95; Cu 1.33 -2.22 -0.02; Cu 2.68 0.12 -0.04; Cu -1.35 -2.33 -0.03; Cu -2.73 0.00 -0.03; Cu 1.30 2.43 -0.02; Cu 0.03 -3.19 -1.90; Cu 2.76 1.66 -1.92; Cu -2.80 1.63 -1.93"}}, "clean_surface": {"work_function_eV": {"PBEsol": 4.51, "r²SCAN+rVV10": 4.47, "RPBE": 4.22}, "top_layer's_d_band_centre_from_the_Fermi_level_eV": {"PBEsol": {"Cu": -2.22}}, "largest_Hirshfeld_moment_of_an_atom_muB": {"PBEsol": 0.0, "r²SCAN+rVV10": 0.27, "RPBE": 0.0}}, "free_atom": {"moment_muB": {"PBEsol": 2.0, "r²SCAN+rVV10": 2.0, "RPBE": 2.0}, "has_fractional_occupations_in": ["PBEsol"]}, "notes_on_the_results": {"doubts": ["The search met a structure in which the atom has gone beneath the surface, or displaced or reacted with its atoms, and which is 0.40 eV lower in PBEsol. So any barriers are those of a metastable adatom, and the barrier to that structure, which wasn't calculated, may be lower.", "At the lowest site one of the slab's atoms has moved by 0.9 Å, so the adatom is partly embedded or the surface has buckled under it.", "For the lowest site, the program warned in r²SCAN+rVV10 that it couldn't confirm the electronic state as the lowest.", "The clean slab is magnetic in r²SCAN+rVV10 (up to 0.27 μB on an atom), but not in PBEsol and RPBE. That magnetism may be an error of the functional, which its values then carry."]}, "run_times": ["r²SCAN+rVV10 relaxation of a bulk metal in the DFT code (1 atoms): 10 s on 8 vCPUs (AMD EPYC).", "r²SCAN+rVV10 relaxation of a clean slab (80 atoms): 1,459 s on 16 vCPUs (AMD EPYC).", "PBEsol relaxation of a bulk metal in the DFT code (1 atoms): 7 s on 8 vCPUs (AMD EPYC).", "PBEsol relaxation of a clean slab, 2 runs (80 atoms): 58 to 289 s each on 16 vCPUs (AMD EPYC).", "search for sites and paths on the learned potential PET-MAD-S v1.6.0 (81 atoms): 845 s on 8 vCPUs (AMD EPYC).", "PBEsol single points that steer the search in the DFT code, 8 runs (81 atoms): 222 to 660 s each on 16 vCPUs (AMD EPYC 9755, Intel Xeon, Intel Xeon 6975P-C, Intel Xeon Platinum 8488C).", "search for sites and paths on the learned potential PET-MAD-S v1.6.0, corrected to the DFT points so far, 3 runs (81 atoms): 373 to 966 s each on 8 vCPUs (AMD EPYC, Intel Xeon).", "PBEsol points that settle a minimum, and its search for lower states, in the DFT code, 4 runs (81 atoms): 393 to 938 s each on 16 vCPUs (AMD EPYC, Intel Xeon).", "PBEsol points that settle a saddle, and its search for lower states, in the DFT code, 2 runs (81 atoms): 452 to 1,662 s each on 16 vCPUs (AMD EPYC, Intel Xeon).", "PBEsol single point of a clean slab, with the search for lower states, in the DFT code (80 atoms): 420 s on 16 vCPUs (Intel Xeon 6975P-C).", "PBEsol states of a free atom in the DFT code (1 atoms): 16 s on 8 vCPUs (AMD EPYC).", "r²SCAN+rVV10 single point of a clean slab, with the search for lower states, in the DFT code (80 atoms): 1,863 s on 16 vCPUs (Intel Xeon).", "r²SCAN+rVV10 states of a free atom in the DFT code (1 atoms): 323 s on 8 vCPUs (AMD EPYC).", "r²SCAN+rVV10 points that settle a minimum, and its search for lower states, in the DFT code (81 atoms): 2,099 s on 16 vCPUs (Intel Xeon).", "RPBE relaxation of a bulk metal in the DFT code (1 atoms): 8 s on 8 vCPUs (AMD EPYC).", "RPBE relaxation of a clean slab, 2 runs (80 atoms): 81 to 324 s each on 16 vCPUs (AMD EPYC).", "RPBE single point of a clean slab, with the search for lower states, in the DFT code (80 atoms): 510 s on 16 vCPUs (Intel Xeon 6975P-C).", "RPBE states of a free atom in the DFT code (1 atoms): 24 s on 8 vCPUs (AMD EPYC).", "RPBE points that settle a minimum, and its search for lower states, in the DFT code (81 atoms): 837 s on 16 vCPUs (Intel Xeon)."]}